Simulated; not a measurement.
{"formula": "LiErS2", "space_group": "R-3m", "property": "Seebeck coefficient against doping and temperature", "of": {"carriers": "holes"}, "method": {"name": "Boltzmann equation at a constant relaxation time, on r²SCAN's bands with spin–orbit coupling", "program": "VASP 6.6.1 and BoltzTraP2 26.3.1", "known_error": "In our only tests with gaps over 1 eV in r²SCAN, on three oxides and TiCoSb, whose gaps reach 2.2 eV, it fell short of all 14 measured coefficients, typically by a third."}, "notes": ["The bands are VASP's, with its own PAW files, since our DFT code can't give spin–orbit coupling with the PAW files that we made to hold 4f in the core. So their gap without the coupling can differ from the ground state's.", "BoltzTraP2 interpolated the bands from 296 k-points that symmetry leaves distinct, and misses further points near the edges by about 1 meV.", "Each mass is that of one parabolic band with as many holes and the same conductivity or Seebeck coefficient.", "The values without an axis are for grains of all orientations side by side.", "While one sign of carrier conducts, the coefficient depends on how the relaxation time changes with energy, and not on its length. The second set of values has scattering in proportion to the density of states, which in doped crystals missed measurements by more, nearly always falling short, and sometimes had the wrong sign.", "Doping only moves the Fermi level in the static crystal's bands, which is crude at 10²¹ per cm³. Phonon drag and polarons are left out, and whether the crystal can be so doped or so heated isn't calculated.", "The remaining notes are on the crystal's structure and ground state.", "Er is calculated as trivalent, with its 4f electrons held in the core, so their moment and levels are left out. Its PAW file is pslibrary's, regenerated with an added f projector that was set by agreement with VASP.", "The gap in r²SCAN is usually too narrow, but the 4f levels that are left out, above all Pr's and Tb's, can really lie inside a wide gap, and make the real one narrower still."], "caution": "Some of these results are doubtful; see the notes after them.", "structure": {"cell": {"a": 3.865, "c": 18.463}, "sites": [["Li", "3a", 0, 0, 0], ["Er", "3b", 0, 0, 0.5], ["S", "6c", 0, 0, 0.2493]], "relaxed_in": "r²SCAN", "starting_structure": "a calculated one from the Materials Project"}, "values": {"net_doping_per_cm3": [1e+18, 1e+19, 1e+20, 1e+21], "seebeck_coefficient_microvolt_per_K": {"300 K": [579, 380, 184, 56], "600 K": [659, 461, 266, 111], "900 K": [719, 521, 326, 155]}, "seebeck_coefficient_with_scattering_by_density_of_states_microvolt_per_K": {"300 K": [565, 366, 166, 17], "600 K": [618, 420, 222, 54], "900 K": [660, 462, 265, 89]}, "seebeck_coefficient_by_axis_microvolt_per_K": {"a": {"300 K": [616, 418, 220, 75], "600 K": [705, 507, 310, 137], "900 K": [762, 564, 367, 182]}, "c": {"300 K": [563, 365, 167, 30], "600 K": [627, 429, 232, 71], "900 K": [675, 477, 281, 110]}}, "conductivity_over_relaxation_time_1e18_per_ohm_m_s": {"300 K": [0.028, 0.28, 2.8, 24], "600 K": [0.026, 0.26, 2.6, 23], "900 K": [0.025, 0.24, 2.4, 23]}, "conductivity_over_relaxation_time_by_axis_1e18_per_ohm_m_s": {"a": {"300 K": [0.012, 0.12, 1.3, 20], "600 K": [0.016, 0.16, 1.7, 21], "900 K": [0.019, 0.19, 1.9, 21]}, "c": {"300 K": [0.059, 0.59, 5.6, 31], "600 K": [0.046, 0.46, 4.4, 28], "900 K": [0.036, 0.36, 3.5, 25]}}, "fermi_level_below_the_valence_band_top_eV": {"300 K": [-0.12, -0.06, 0.01, 0.17], "600 K": [-0.29, -0.17, -0.04, 0.16], "900 K": [-0.47, -0.29, -0.11, 0.13]}, "conductivity_mass_in_electron_masses": {"300 K": [1.0, 1.0, 1.0, 1.2], "600 K": [1.1, 1.1, 1.1, 1.2], "900 K": [1.1, 1.1, 1.2, 1.2]}, "seebeck_mass_in_electron_masses": {"300 K": [1.9, 1.9, 1.8, 1.9], "600 K": [1.8, 1.8, 1.8, 2.0], "900 K": [1.9, 1.9, 1.9, 2.1]}, "highest_power_factor_over_relaxation_time_1e10_W_per_m_K2_s": {"300 K": 9.4, "600 K": 29, "900 K": 54}, "doping_at_that_power_factor_per_cm3": {"300 K": 1e+20, "600 K": 1e+21, "900 K": 1e+21}, "seebeck_coefficient_at_that_power_factor_microvolt_per_K": {"300 K": 165, "600 K": 111, "900 K": 155}, "gap_of_these_bands_eV": 2.4}, "ground_state": {"method": "r²SCAN", "program": "our DFT code", "energy_above_hull_meV_per_atom": 0, "magnetic_order_without_4f_moments": "none"}, "notes_on_the_results": {"notes": ["The bands have a gap of 2.40 eV, against a gap of 2.42 eV without spin–orbit coupling. The 4f electrons of Er are held in the core. That leaves out their moments, which would scatter the carriers, and their levels, which may lie in the gap and trap them.", "Within 0.3 eV of their top, the valence bands have maxima at Γ (one valley), at Γ (one valley, 0.08 eV lower) and at Γ (one valley, 0.20 eV lower).", "The highest power factor is sought among the dopings of 10¹⁷ to 10²¹ per cm³ that give the coefficient the carriers' own sign, and leave the Fermi level within 0.5 eV of the gap. At 600 and 900 K it is still rising at one of those limits.", "The remaining notes are on the crystal's structure and ground state.", "Only estimates put some other structures of this formula higher, so one may still be lower. They rest partly on a stored DFT result in VASP's r²SCAN, shifted by a fit to the scale of our DFT code's r²SCAN, and partly on a structure that a learned potential relaxed, and DFT didn't."]}, "run_times": {"this_property": ["VASP, r²SCAN single point, 2 runs (4 atoms): 24 s (64 k-points, light settings) and 85 s (256 k-points) on 4 vCPUs (AMD EPYC).", "VASP, r²SCAN single point with band energies, 3 runs (4 atoms, 108 k-points): from 50 s (bands at 15 k-points) to 2.1 min (bands at 136 k-points) on 4 vCPUs (AMD EPYC), summing to 4.0 min.", "VASP, r²SCAN+SOC single point with band energies, 3 runs (4 atoms, 108 k-points): from 2.8 min (bands at 58 k-points) to 6.4 min (bands at 142 k-points) on 16 vCPUs, summing to 14 min.", "BoltzTraP2, band interpolation and Boltzmann transport (4 atoms, 4 bands, 296 irreducible k-points): 6 s on 4 vCPUs (AMD EPYC).", "BoltzTraP2, band interpolation and search for valleys (4 atoms, 4 bands, 296 irreducible k-points): 4 s on 4 vCPUs (AMD EPYC).", "Together these used 4.0 vCPU-hours."]}}